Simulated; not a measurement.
{"formula": "IrPd2Al8", "space_group": "C2/m", "property": "Mössbauer parameters", "of": {"nucleus": "193Ir"}, "method": {"name": "r²SCAN", "program": "dft", "known_error": "These runs use's own PAW data, which differ from the ground state's."}, "notes": ["Spin–orbit coupling is left out, which can move the gradients at and beside Ir. In our tests it moved some heavy elements' by next to nothing, and Bi's in Bi₂Se₃ by over half.", "Where the asymmetry is near 1, the signs and Vzz's axis say little."], "values": {"sites": {"Ir": {"isomer_shift_mm_per_s": 0.78, "quadrupole_splitting_mm_per_s": 3.38, "Vzz_1e21_V_per_m2": 19.8, "asymmetry": 0.83, "Vzz_axis": "at 47° to its shortest bond (to Al)"}}}, "structure": {"cell": {"a": 17.002, "b": 4.31, "c": 4.963, "beta": 107.09}, "sites": [["Ir", "2a", 0, 0, 0], ["Pd", "4i", 0.3157, 0, 0.4063], ["Al", "4i", 0.0834, 0, 0.6642], ["Al", "4i", 0.152, 0, 0.2481], ["Al", "4i", 0.2549, 0, 0.8436], ["Al", "4i", 0.4655, 0, 0.7234]], "relaxed_in": "r²SCAN", "starting_structure": "a calculated one from the Alexandria database"}, "ground_state": {"method": "r²SCAN", "program": "dft", "energy_above_hull_meV_per_atom": 69, "magnetic_order": "none"}, "notes_on_the_results": {"notes": ["The parameters are for atoms at rest. Velocities are for the γ ray of 73 keV. The splitting has the sign of eQVzz, for the ground level's tabulated quadrupole moment Q of +751 mb (Stone, IAEA, INDC(NDS)-0833, 2021).", "By Löwdin's projections in the DFT code, Ir's d orbitals hold 8.26 electrons, and dxy + dx²−y² − (dxz + dyz)/2 − dz² is +0.04, with z along the axis of Vzz. These counts move charge from anions to cations, so they compare only between sites with like neighbours, and to about 0.03 electron. A positive imbalance makes Vzz more positive, but uneven p orbitals, which aren't counted, often outweigh it.", "The isomer shift is against Ir metal, from the density at the nucleus by a straight line that is fitted to the measured shifts of 7 sites. So few sites make the known error itself unsure, and five of them are complex ions, which we calculated in salts of our own choice."]}, "run_times": {"this_property": ["r²SCAN single point with electric field gradients (11 atoms, 1,125 k-points): 83 s on 4 vCPUs (Intel Xeon).", "r²SCAN single point with electric field gradients on a coarser k-mesh as a check (11 atoms, 480 k-points): 36 s on 4 vCPUs (Intel Xeon).", "r²SCAN single point (11 atoms, 480 k-points): 13 s on 16 vCPUs (Intel Xeon).", "Together these used 11 vCPU-minutes."]}}